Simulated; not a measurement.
{"subject": "Diffusion of one In adatom on Ni(100)", "series": ["Adatoms on Ni(100), in which the adatom changes", "In adatoms on metals' fcc (100) faces, in which the substrate's metal changes"], "substrate": "The cell has Ni₈₀ and one adatom, in 10.05 × 10.05 Å at 90°, and is 23.0 Å high. It was cut from the fcc crystal (a = 3.554 Å in RPBE), with close-packed rows along x, and its lowest 32 atoms are held. In RPBE the slab's moments of over 0.3 μB are all parallel. The clean slab was relaxed in each semilocal method, also from one random shake, which found nothing lower by over 0.02 eV. No other reconstruction was tried, whatever the real face does.", "method": {"RPBE": "Plane-wave PAW in the DFT code, with a cutoff of 420 eV (the middle of a smooth one), 3 × 3 k-points centred on Γ, Gaussian smearing of 0.15 eV extrapolated to zero, and a dipole correction. Spin is collinear, with a free moment. Each site and saddle is converged to 0.03 eV/Å on DFT's own forces, and each saddle's DFT curvature along its path is negative or nearly zero, unless a doubt says otherwise. Forces had an SCF tolerance of 1e-6 eV an atom, which is looser than the default. Each energy had the default, and the program's search for lower electronic states. In a magnetic slab that search keeps the order of the slab's moments.", "r²SCAN+rVV10": "Converged in the same way at its own lattice constant (-2.5%), with a cutoff of 510 eV. Its points began at RPBE's, and it had no search of its own for other sites or paths.", "search": "The learned potential PET-OMat-S v1.0.0, corrected to this case's 14 RPBE points, proposed the structures. From 5 unlike places it found 1 site and traced 1 path between sites, and 2 exchanges with one surface atom, of which DFT followed the lowest if it came within about 0.6 eV of the hops. Every energy here is DFT's, but which sites a saddle joins, and the stability of each point in other directions, rest on that corrected potential. An exchange that DFT didn't follow can still end far below the adatom's lowest site.", "left_out": "The energies have no zero-point or thermal part, and no spin–orbit coupling. The cell is neutral, and the surface has no defects but those named."}, "known_errors": ["Against 87 measured barriers on flat faces, mostly of metals, r²SCAN+rVV10's median error is 26% (0.08 eV), more often too high than too low, which misses our mark of 20%. Between cases that share an adatom or a substrate and differ by over 0.1 eV, it has the right order in 169 of 186 pairs, with a mean error of 47% of the mean difference. The measurements have errors too, and those of different laboratories sometimes differ severalfold. On the 67 that all three have, the median errors are 25% in r²SCAN+rVV10, 26% in PBEsol and 19% in RPBE.", "Against 26 measured adsorption energies of metal atoms, nearly all on metals, r²SCAN+rVV10's median error is 26% (0.53 eV; always guessing the measured median gives 15%), and it binds too strongly in 21. That misses our mark of 10%.", "A harder search from other starts, begun on another potential, was made for 24 random cases of this sort. It changed none of 31 barriers by over 0.03 eV, and 2 more had a value in only one of the searches. Rearranged structures are only met by chance, and it met one over 0.1 eV below the usual search's lowest in 1 of those cases. In one its lowest site was 1.6 eV (20%) higher.", "In 15 random cases on flat metals, two more layers with a finer k-mesh and more vacuum changed barriers by a mean of 0.01 eV (2% of their mean size) and at most 0.03 eV, and adsorption energies by a mean of 0.04 eV (1% or less of their mean size) and at most 0.14 eV. In 1 case the larger cell gave no barrier. In one more the two cells' lowest sites were unlike structures, 2.8 eV apart.", "In 11 random cases on flat metals, a wider cell changed barriers by a mean of 0.01 eV (3% of their mean size) and at most 0.07 eV, and adsorption energies by a mean of 0.04 eV (1% of their mean size) and at most 0.11 eV. In one more the two cells' lowest sites were unlike structures, 1.1 eV apart."], "meanings": "An adsorption energy is from the clean slab and the free atom, and is negative where the atom binds. A barrier for hopping is the highest saddle on the lowest route that was found from the adatom's lowest site to a copy of it, less that site's energy. A structure counts as rearranged, and not as a site, if an atom of the slab has left its place, or if the adatom lies over 2 Å below where it would touch the slab from above (by covalent radii).", "energies_eV": {"barrier for hopping, in the easiest direction": {"RPBE": 0.214, "r²SCAN+rVV10": 0.322}, "adsorption energy": {"RPBE": -2.835, "r²SCAN+rVV10": -3.707}}, "rates_per_second": {"about": "At 25, 100, 250 and 400 °C, for crossing one copy of that saddle from the site that its barrier counts from, by transition-state theory with no tunnelling or recrossing. Every method takes RPBE's prefactors, which treat the adatom alone, on a held slab, as a quantum harmonic oscillator. The prefactors haven't been checked against measurements, and an error of 0.1 eV in a barrier changes a rate 49-fold at 25 °C and 5.6-fold at 400 °C.", "hopping, in the easiest direction": {"prefactor": "1.9e12, 1.9e12, 1.9e12, 1.9e12 (from vibrations of 1.7, 1.7 and 2.8 THz at the site, and 1.4 and 3.0 THz across the saddle)", "RPBE": "4.6e8, 2.4e9, 1.6e10, 4.7e10", "r²SCAN+rVV10": "6.9e6, 8.5e7, 1.5e9, 7.4e9"}}, "routes_in_RPBE": {"barrier for hopping, in the easiest direction": "Routes of this height span the whole plane. On the corrected potential one of them has 1 move, of 2.5 Å, and advances by (0.0, -2.5) Å."}, "sites_and_saddles_in_RPBE": {"lowest site": {"place": "a fourfold hollow", "nearest_neighbours_A": "4 Ni at 2.72", "height_over_the_clean_slab's_outermost_atom_A": 2.06, "most_displaced_atom_of_the_slab": "Ni, by 0.02 Å", "adatom's_Bader_charge_e": 0.35, "adatom's_Hirshfeld_moment_muB_along_the_top_layer's": -0.08, "change_in_the_work_function_eV": -0.3, "atoms_around_the_adatom_A": "In 0.00 0.00 0.00; Ni 1.26 -1.26 -2.05; Ni 1.26 1.26 -2.05; Ni -1.26 -1.26 -2.05; Ni -1.26 1.26 -2.05; Ni 0.00 0.00 -3.79"}, "saddle of the hop": {"energy_over_the_lowest_site_eV": 0.214, "place": "a bridge", "nearest_neighbours_A": "2 Ni at 2.64", "height_over_the_clean_slab's_outermost_atom_A": 2.29, "most_displaced_atom_of_the_slab": "Ni, by 0.03 Å", "adatom's_Bader_charge_e": 0.38, "adatom's_Hirshfeld_moment_muB_along_the_top_layer's": -0.11, "change_in_the_work_function_eV": -0.38, "adatom's_rough_share_of_the_motion_along_the_path": 0.98, "atoms_around_the_adatom_A": "In 0.00 0.00 0.00; Ni -1.26 0.00 -2.32; Ni 1.26 0.00 -2.32; Ni 1.25 -2.50 -2.28; Ni -1.25 -2.50 -2.28; Ni 1.25 2.50 -2.28; Ni -1.25 2.50 -2.28"}}, "clean_surface": {"work_function_eV": {"RPBE": 4.72, "r²SCAN+rVV10": 5.06}, "top_layer's_d_band_centre_from_the_Fermi_level_eV": {"RPBE": {"Ni": -1.35}}, "largest_Hirshfeld_moment_of_an_atom_muB": {"RPBE": 0.75, "r²SCAN+rVV10": 0.79}}, "free_atom": {"moment_muB": {"RPBE": 1.0, "r²SCAN+rVV10": 1.0}}, "run_times": ["r²SCAN+rVV10 relaxation of a bulk metal in the DFT code (1 atoms): 9 s on 8 vCPUs (AMD EPYC).", "r²SCAN+rVV10 relaxation of a clean slab (80 atoms): 512 s on 16 vCPUs (AMD EPYC).", "RPBE relaxation of a bulk metal in the DFT code (1 atoms): 8 s on 8 vCPUs (AMD EPYC).", "RPBE relaxation of a clean slab, 2 runs (80 atoms): 27 to 224 s each on 16 vCPUs (AMD EPYC).", "search for sites and paths on the learned potential PET-OMat-S v1.0.0 (81 atoms): 77 s on 8 vCPUs (AMD EPYC).", "RPBE single points that steer the search in the DFT code, 2 runs (81 atoms): 14 to 18 s each on one H100.", "search for sites and paths on the learned potential PET-OMat-S v1.0.0, corrected to the DFT points so far, 2 runs (81 atoms): 91 to 105 s each on 8 vCPUs (Intel Xeon).", "RPBE points that settle a minimum, and its search for lower states, in the DFT code (81 atoms): 84 s on one H100.", "RPBE points that settle a saddle, and its search for lower states, in the DFT code (81 atoms): 47 s on one H100.", "RPBE single point of a clean slab, with the search for lower states, in the DFT code (80 atoms): 217 s on 16 vCPUs (AMD EPYC).", "RPBE states of a free atom in the DFT code (1 atoms): 86 s on 8 vCPUs (AMD EPYC).", "RPBE single points for the adatom's vibrations in the DFT code, 2 runs (81 atoms): 28 to 39 s each on one H100.", "r²SCAN+rVV10 single point of a clean slab, with the search for lower states, in the DFT code (80 atoms): 424 s on 16 vCPUs (AMD EPYC).", "r²SCAN+rVV10 states of a free atom in the DFT code (1 atoms): 201 s on 8 vCPUs (AMD EPYC).", "r²SCAN+rVV10 points that settle a minimum, and its search for lower states, in the DFT code (81 atoms): 106 s on one H100.", "r²SCAN+rVV10 points that settle a saddle, and its search for lower states, in the DFT code (81 atoms): 48 s on one H100."]}